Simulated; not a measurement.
{"formula": "BaZn2In", "space_group": "R3m", "property": "plasma frequency and Fermi velocity", "method": {"name": "r²SCAN", "program": "The DFT code and BoltzTraP2 26.3.1", "known_error": "In our tests on 28 metals, its plasma frequencies missed the measured ones by 13% in the median and were mostly too high, most of all in the magnets Fe and FeSn, at 1.7 and 2.6 times the measured."}, "notes": ["BoltzTraP2 interpolated the bands from 213 irreducible k-points. The sums over the Fermi surface are at 300 K, without spin–orbit coupling. The plasma frequency is Drude's, unscreened. All electrons are taken to have one mean free path λ, which isn't calculated. Correlations that make electrons heavier are left out."], "values": {"plasma_frequency_eV": 4.44, "rms_fermi_velocity_1e5_m_per_s": 5.52, "resistivity_times_mean_free_path_1e-16_ohm_m2": 17.3, "lowest_plasma_frequency_eV": 2.75, "highest_plasma_frequency_eV": 5.08, "resistivity_times_mean_free_path_along_best_axis_1e-16_ohm_m2": 14.2, "resistivity_times_mean_free_path_along_worst_axis_1e-16_ohm_m2": 30.9}, "structure": {"cell": {"a": 4.469, "c": 18.954}, "sites": [["Ba", "3a", 0, 0, 0], ["Zn", "3a", 0, 0, 0.1984], ["Zn", "3a", 0, 0, 0.5319], ["In", "3a", 0, 0, 0.798]], "relaxed_in": "r²SCAN", "starting_structure": "a calculated one from the Alexandria database"}, "ground_state": {"method": "r²SCAN", "program": "dft", "energy_above_hull_meV_per_atom": 120, "magnetic_order": "none"}, "notes_on_the_results": {"notes": ["The plasma frequency is 5.08 eV in the ab plane and 2.75 along c, with a root mean square of 4.44. On their own k-mesh, these sums have 0.68 states per eV and atom at the Fermi level.", "The resistivity times λ is 14.2 × 10⁻¹⁶ Ω m² in the ab plane and 30.9 along c, with a harmonic mean of 17.3."]}, "run_times": {"this_property": ["r²SCAN single point with band energies, 3 runs (4 atoms, 500 k-points): from 11 s (bands at 98 k-points) to 44 s (bands at 320 k-points) on 4 vCPUs (Intel Xeon), summing to 93 s.", "BoltzTraP2, band interpolation and Boltzmann transport, 2 runs (4 atoms, 4 bands): 13 s (98 irreducible k-points) and 14 s (213 irreducible k-points) on 4 vCPUs (AMD EPYC).", "Together these used 8.0 vCPU-minutes."]}}